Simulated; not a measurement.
{"formula": "SrWON2", "space_group": "P1", "property": "relaxed structure and formation energy", "method": {"name": "r²SCAN", "program": "our DFT code", "known_error": "On compounds other than oxides and halides in our tests, it missed measured formation enthalpies by 0.06 eV per atom and volumes by 1.6% on average. Its competing phases and elements may have used any of our builds. Put on one zero, their energies agreed within 0.13 meV per atom in nine of ten, but about one magnetic run in fifty ended in another state."}, "notes": ["A learned potential took the relaxation's first steps, and DFT finished it. No distortion of lower symmetry was looked for, except any that an order of spins or orbitals brings, so the crystal may be unstable against one.", "The values with spin–orbit coupling rest on a further run, with no atom moved. All the others leave it out. In our tests on six compounds, our DFT code and VASP differed by 0.01 eV per atom on average in the coupling's effect on the formation energy.", "The hull is built from a list of measured and predicted phases of these elements, in the same method. Most of those were relaxed by a learned potential and then loosely by DFT, which in a few left the potential's cell as it was.", "In our tests the cohesive energies of 22 transition metals missed by 0.4 eV per atom on average, and a compound carries its elements' errors in proportion.", "A label such as Sr1 counts that element's sites, in the structure's order.", "The formation energy is relative to fcc Sr (ferromagnetic in r²SCAN, unlike the real metal; the moments lower that metal by about 8 meV per Sr atom), bcc W, O₂ molecules and N₂ molecules.", "Our list of phases has no other structure of this formula, so none was compared."], "structure": {"cell": {"a": 5.613, "b": 5.664, "c": 9.802, "alpha": 74.53, "beta": 73.71, "gamma": 60.72}, "sites": [["Sr", "1a", 0, 0, 0], ["Sr", "1a", 0.2345, 0.2729, 0.2445], ["Sr", "1a", 0.4874, 0.5349, 0.4836], ["Sr", "1a", 0.7432, 0.7678, 0.7451], ["W", "1a", 0.1028, 0.1576, 0.6115], ["W", "1a", 0.386, 0.3946, 0.8575], ["W", "1a", 0.6352, 0.6164, 0.1075], ["W", "1a", 0.8409, 0.9211, 0.3731], ["O", "1a", 0.2469, 0.7507, 0.2658], ["O", "1a", 0.2693, 0.1867, 0.7797], ["O", "1a", 0.4949, 0.0039, 0.036], ["O", "1a", 0.773, 0.7159, 0.2675], ["N", "1a", 0.0091, 0.5044, 0.5214], ["N", "1a", 0.2609, 0.7146, 0.7431], ["N", "1a", 0.4762, 0.5272, 0.0013], ["N", "1a", 0.5114, 1.0057, 0.5053], ["N", "1a", 0.7396, 0.2472, 0.2466], ["N", "1a", 0.7596, 0.2258, 0.7665], ["N", "1a", 0.9836, 0.507, 1.0007], ["N", "1a", 0.9972, 0.029, 0.4967]], "relaxed_in": "r²SCAN", "before_relaxation": {"source": "a calculated one from the Open Quantum Materials Database", "space_group": "P1", "cell": {"a": 5.633, "b": 5.665, "c": 9.803, "alpha": 74.03, "beta": 73.63, "gamma": 60.61}, "sites": [["Sr", "1a", 0, 0, 0], ["Sr", "1a", 0.2428, 0.2614, 0.2446], ["Sr", "1a", 0.4954, 0.5275, 0.4848], ["Sr", "1a", 0.7471, 0.7637, 0.7459], ["W", "1a", 0.1038, 0.155, 0.6138], ["W", "1a", 0.3834, 0.3955, 0.8597], ["W", "1a", 0.6374, 0.6134, 0.1086], ["W", "1a", 0.8473, 0.9126, 0.375], ["O", "1a", 0.2581, 0.7634, 0.2636], ["O", "1a", 0.2821, 0.1788, 0.7755], ["O", "1a", 0.5066, 0.0083, 0.0315], ["O", "1a", 0.7925, 0.7055, 0.2625], ["N", "1a", 0.0213, 0.5055, 0.5171], ["N", "1a", 0.2559, 0.7191, 0.7406], ["N", "1a", 0.4712, 0.5344, 0.0001], ["N", "1a", 0.5136, 0.9945, 0.5032], ["N", "1a", 0.7372, 0.2479, 0.2449], ["N", "1a", 0.7627, 0.2338, 0.7659], ["N", "1a", 0.9875, 0.4996, 0.996], ["N", "1a", 0.9904, 0.034, 0.4969]]}}, "values": {"formation_energy_eV_per_atom": -1.605, "energy_above_hull_meV_per_atom": 0, "cohesive_energy_eV_per_atom": 6.04, "band_gap_eV": 0.87, "gap_is_direct": true, "least_direct_gap_eV": 0.87, "density_g_per_cm3": 8.13, "volume_Å3_per_atom": 12.89, "magnetic_order": "none", "formation_energy_with_spin_orbit_eV_per_atom": -1.592, "band_gap_with_spin_orbit_eV": 0.85, "least_direct_gap_with_spin_orbit_eV": 0.85, "dimensions_of_bonding": 3, "is_polar": true, "nearest_neighbours_Å": {"W–N": 1.77, "W–O": 1.93, "Sr–O": 2.54}, "neighbours": {"Sr1": "5 O at 2.56 to 2.99 Å and 7 N at 2.68 to 3.00 Å [SrO₅N₇ cuboctahedron]", "Sr2": "5 O at 2.54 to 3.13 Å and 7 N at 2.77 to 3.02 Å [SrO₅N₇ cuboctahedron]", "Sr3": "3 O (1 at 2.55, 1 at 2.58 and 1 at 3.34 Å) and 9 N at 2.69 to 3.20 Å [SrO₃N₉ cuboctahedron]", "Sr4": "3 O (1 at 2.56, 1 at 3.14 and 1 at 3.18 Å) and 9 N at 2.64 to 2.98 Å [SrO₃N₉ cuboctahedron]", "W1": "5 N (4 at 1.80 to 2.07 and 1 at 2.34 Å) and 1 O at 2.19 Å [WN₅O octahedron, uneven bonds, angles 77 to 101°]", "W2": "4 N at 1.77 to 2.18 Å and 2 O at 1.98 and 2.35 Å [WN₄O₂ octahedron, uneven bonds, angles 80 to 101°]", "W3": "3 N (1 at 1.82, 1 at 1.84 and 1 at 2.07 Å) and 3 O (1 at 1.93, 1 at 2.20 and 1 at 2.23 Å) [WN₃O₃ octahedron, uneven bonds, angles 81 to 100°]", "W4": "4 N (3 at 1.85 to 2.03 and 1 at 2.31 Å) and 2 O at 1.97 and 2.07 Å [WN₄O₂ octahedron, uneven bonds, angles 81 to 99°]", "O1": "2 W at 2.07 and 2.20 Å (167° apart) and 4 Sr at 2.55 to 2.98 Å", "O2": "2 W at 1.98 and 2.19 Å (149° apart) and 4 Sr (2 at 2.56, 1 at 3.18 and 1 at 3.34 Å)", "O3": "2 W at 1.93 and 2.35 Å and 4 Sr at 2.54 to 3.14 Å", "O4": "2 W at 1.97 and 2.23 Å (162° apart) and 4 Sr (2 at 2.58, 1 at 2.99 and 1 at 3.13 Å)", "N1, N2 and N7": "2 W (1 at 1.77 to 1.82 and 1 at 2.18 to 2.34 Å) (166 to 175° apart) and 4 Sr at 2.64 to 3.01 Å", "N3, N4, N6 and N8": "2 W at 1.84 to 2.07 Å (159 to 174° apart) and 4 Sr at 2.68 to 3.20 Å", "N5": "2 W at 1.85 and 2.07 Å (178° apart) and 4 Sr at 2.77 to 2.85 Å"}, "shortest_distances_of_other_pairs_Å": {"Sr–W": 3.35, "W–W": 3.85, "Sr–Sr": 3.94}, "lowest_mixture_of_other_formulas": [{"formula": "Sr2W2O3N3", "space_group": "R-3m", "share_of_atoms": 0.667, "formation_energy_eV_per_atom": -1.944, "structure_is_from": "our own calculations"}, {"formula": "Sr3W2N6", "space_group": "I4/mmm", "share_of_atoms": 0.244, "formation_energy_eV_per_atom": -1.064, "structure_is_by_analogy": true}, {"formula": "W2N3", "space_group": "Cm", "share_of_atoms": 0.056, "formation_energy_eV_per_atom": -0.562, "structure_is_from": "the Materials Project"}, {"formula": "N2", "space_group": "Pa-3", "share_of_atoms": 0.033, "formation_energy_eV_per_atom": -0.016, "structure_is_from": "the Materials Project"}], "energy_above_that_mixture_meV_per_atom": -17}, "notes_on_the_results": {"notes": ["Through their 5 O and 7 N, Sr1 and Sr2 each share faces with 6 Sr and 8 W, and corners with 12 Sr. Through their 3 O and 9 N, Sr3 and Sr4 each share faces with 6 Sr and 8 W, and corners with 12 Sr. Through its 1 O and 5 N, W1 shares faces with 8 Sr, and corners with 6 W (W–N/O–W 149 to 174°). Through their 2 O and 4 N, W2 and W4 each share faces with 8 Sr, and corners with 6 W (W–N/O–W 149 to 178°). Through its 3 O and 3 N, W3 shares faces with 8 Sr, and corners with 6 W (W–N/O–W 155 to 178°).", "The relaxed crystal is itself among the listed phases, one from OQMD.", "No moments survive from a start with parallel spins.", "The band gap is direct, at Γ.", "At its size, the gap in r²SCAN is typically 20 to 40% too narrow, by our tests, and can be under half the real one."]}, "run_times": {"relaxation_and_ground_state": ["The learned potential PET-MAD, first guess at the structure, which DFT may not use (20 atoms): 21 s on 4 vCPUs (Intel Xeon).", "Our DFT code, r²SCAN single point, 4 runs (20 atoms): from 10 s (32 k-points, spin-polarised) to 25 s (192 k-points) on 16 vCPUs (AMD EPYC), summing to 65 s.", "Our DFT code, r²SCAN relaxation, 2 runs (20 atoms): 16 s (32 k-points, 8 steps) and 22 s (75 k-points, 6 steps) on 16 vCPUs (AMD EPYC).", "Our DFT code, r²SCAN single point with band energies, 2 runs (20 atoms, 108 k-points): 16 s (bands at 7 k-points) and 36 s (bands at 284 k-points) on 16 vCPUs (AMD EPYC).", "Our DFT code, r²SCAN+SOC single point with band energies (20 atoms, 60 k-points, bands at 14 k-points): 45 s on 16 vCPUs (AMD EPYC).", "Together these used 55 vCPU-minutes."]}}